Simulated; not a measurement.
{"series": "Knocking Hf, kicked with any ligands of its own, off a rearranged form of bare monoclinic HfO₂(001), along the normal, after a modification (O replaced by 2 Cl)", "what_changes": "the coverage, and with it the site", "about": "These values are gathered from the members' own records, and the series may have further members that aren't given here. A pair of members is compared in the methods that have both. The methods disagree on it if two put it in opposite orders, each by more than any stated margin, and it's otherwise too close to tell if one is within that margin. Signs are counted likewise. A percentage is null where the mean size is within the margin. Agreement between methods doesn't show that they're right.", "quantities": [{"quantity": "the least kick that takes it off, in eV", "methods_and_checks": ["Molecular dynamics in r²SCAN in VASP, on few k-points, with each threshold found to within 3%. Where surfaces are compared, each has one site, chosen for its few bonds to the host, and beside a foreign atom if any is. It needn't be the easiest site. A group's atoms all get the same velocity, and the threshold for a recoil of just one of them could be quite different. A sample was searched again in other functionals. Three thresholds in r²SCAN were checked against electron-beam damage. A threshold's largest part is the energy to free an atom, which was checked by 24 elements' cohesive energies, without zero-point or spin–orbit terms. In r²SCAN those are a mean of 0.36 eV (6%) off, and the differences between elements 0.51 eV (25%), of which 94% have the right sign. The three thresholds meet the marks that were set beforehand, and those differences miss theirs, of 20%. Neither check has a surface of this sort, so it's unchecked."], "members": [{"member": "none: Hf from atom 84, with 5 bonds to O", "note": "HfO₂ leaves. Its own record lists doubts.", "r²SCAN": 14.4}, {"member": "1 in the cell, or 0.9 per nm²: HfCl from atom 86, with 4 bonds to O", "note": "HfClO₂ leaves. After a weaker kick it comes back while moving fast sideways, and might then bounce off. Its own record lists doubts.", "r²SCAN": 20.1}, {"member": "3 in the cell, or 2.8 per nm²: HfCl from atom 86, with 4 bonds to Cl and O", "note": "HfCl₂O leaves. After a weaker kick it comes back while moving fast sideways, and might then bounce off. Its own record lists doubts.", "r²SCAN": 11.6}, {"member": "6 in the cell, or 5.7 per nm²: HfCl₂ from atom 85, with 3 bonds to Cl and O", "note": "HfCl₄ leaves. Its own record lists doubts.", "r²SCAN": 3.91}]}, {"quantity": "the frozen removal energy, in eV", "methods_and_checks": ["In VASP, on few k-points. The energy to take the kicked atoms far away with every atom frozen, theirs and the slab's, as single points on the r²SCAN structure. The slab and the free atoms are each neutral, and each the lowest that a few starting spins led to. The other methods start from r²SCAN's electronic states, and only rVV10 has long-range dispersion. Nothing relaxes, so it's more than a desorption energy. It can't be measured."], "members": [{"member": "none: Hf from atom 84, with 5 bonds to O", "note": "Its own record lists doubts.", "r²SCAN": 23.26, "r²SCAN+rVV10": 23.56, "PBEsol": 23.49, "RPBE": 21.19, "HSE06": 23.26}, {"member": "1 in the cell, or 0.9 per nm²: HfCl from atom 86, with 4 bonds to O", "note": "Its own record lists doubts.", "r²SCAN": 18.76, "r²SCAN+rVV10": 19.19, "PBEsol": 18.76, "RPBE": 16.63, "HSE06": 18.58}, {"member": "3 in the cell, or 2.8 per nm²: HfCl from atom 86, with 4 bonds to Cl and O", "note": "Its own record lists doubts.", "r²SCAN": 18.41, "r²SCAN+rVV10": 18.76, "PBEsol": 18.28, "RPBE": 16.44, "HSE06": 18.37}, {"member": "6 in the cell, or 5.7 per nm²: HfCl₂ from atom 85, with 3 bonds to Cl and O", "note": "Its own record lists doubts.", "r²SCAN": 11.51, "r²SCAN+rVV10": 11.9, "PBEsol": 11.29, "RPBE": 9.94, "HSE06": 11.58}], "agreement": {"margin": 0.1, "all methods": {"on_each_member's_sign": {"agree": 4, "disagree": 0}, "on_each_pair's_order": {"agree": 6, "disagree": 0}}, "r²SCAN+rVV10 against r²SCAN": {"on_each_member's_sign": {"agree": 4, "disagree": 0}, "on_each_pair's_order": {"agree": 6, "disagree": 0}, "mean_difference": 0.367, "mean_absolute_difference_as_percent_of_the_mean_size": 2.0, "mean_absolute_difference_in_changes_between_members_as_percent_of_their_mean_size": 1.2}, "PBEsol against r²SCAN": {"on_each_member's_sign": {"agree": 4, "disagree": 0}, "on_each_pair's_order": {"agree": 6, "disagree": 0}, "mean_difference": -0.03, "mean_absolute_difference_as_percent_of_the_mean_size": 0.8, "mean_absolute_difference_in_changes_between_members_as_percent_of_their_mean_size": 4.2}, "RPBE against r²SCAN": {"on_each_member's_sign": {"agree": 4, "disagree": 0}, "on_each_pair's_order": {"agree": 6, "disagree": 0}, "mean_difference": -1.94, "mean_absolute_difference_as_percent_of_the_mean_size": 10.8, "mean_absolute_difference_in_changes_between_members_as_percent_of_their_mean_size": 5.0}, "HSE06 against r²SCAN": {"on_each_member's_sign": {"agree": 4, "disagree": 0}, "on_each_pair's_order": {"agree": 6, "disagree": 0}, "mean_difference": -0.0375, "mean_absolute_difference_as_percent_of_the_mean_size": 0.4, "mean_absolute_difference_in_changes_between_members_as_percent_of_their_mean_size": 2.2}}}]}